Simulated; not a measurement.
{"step": "the O vacancy + H₂ → 2 H on its cations", "site": "a vacancy of O", "place": "6.7 Å into the amorphous Al₂O₃ from interface 1, the upper (001) face of Si under Al₂O₃", "stack": "Al₂O₃ on Si(001)", "series": ["the reactions of one O vacancy (at O243, a vacancy of O) in a stack of Al₂O₃ on Si(001), by the reagent", "the step the O vacancy + H₂ → 2 H on its cations, at the O vacancy of amorphous Al₂O₃ in a stack of Al₂O₃ on Si(001), by its depth at interface 1, the upper (001) face of Si under Al₂O₃"], "model": "The clean cell has 255 atoms and is 10.9 × 10.9 Å in the plane. It repeats 17 Å of Si and 15 Å of amorphous Al₂O₃, with no vacuum. The cell is a periodic stack of 17 Å of Si(001), at its own r²SCAN lattice in the plane, and 15 Å of amorphous Al₂O₃, of about 3.2 g/cm³. The channel's two faces have 24 Si–O and 4 Si–H bonds, and 2 Si–Si between their own atoms. The film has just enough oxygen to close every shell. The learned potentials NEP89 and PET-MAD melted the film and cooled it over about 110 ps, with restraints that kept the faces' chosen bonds, the layers and a small dipole, and kept it from crystallising. It was chosen from several such quenches for a clean gap and a weak field in the channel, in r²SCAN. r²SCAN made and undid 12 defects in it, to let it settle, and relaxed its atoms and its period. A real interface has many local structures, and this is only one model. The disorder of so small a cell leaves a built-in field of about 0.7 V/nm in the film, in HSE06, which shifts its levels with depth.", "method": "Plane-wave PAW DFT in our DFT code, with waves that fade out about a cutoff of 510 eV and end at 561, the one k-point (¼, ¼, ¼) and 0.01 eV of Gaussian smearing. A model of springs sketched routes for this step, with its possible partners and the sides from which they meet. A learned potential followed those, and proposed 2 routes. The meta-GGA r²SCAN took a single point at each one's top, and relaxed the ends of each, with all atoms free in a fixed lattice. It ran a climbing-image nudged elastic band of five inner images on 1 of them. The screened hybrid HSE06 then relaxed that route's ends and band again. The values in the double range-separated hybrid HISS are single points on HSE06's structures. The values in r²SCAN+rVV10 and the GGA RPBE are single points on r²SCAN's structures. The periodic images of each stage's fitted dipole are removed by this study's own model of layered dielectrics. Every functional's start, top and end were solved with a search for lower electronic states. This is one step at one site of one model, and another mechanism can be lower. The energies have no vibrations, tunnelling or temperature.", "known_errors": "Against 10 measured activation energies of H₂'s reaction with dangling bonds and of the H's loss, with zero-point terms, HSE06 was 0.35 eV off on average (16% of their size). That missed our marks, but beat predicting no change between like cases. The others' mean misses were: HISS 0.36 eV (17%), r²SCAN 0.39 eV (18%). At the Si and Ge of a channel, its barriers counted from H₂ in the gas were on average 0.33 eV too low (21%), and its energies to free an H atom 0.48 eV too high (18%). Some of the measured barriers count from H₂ dissolved in the oxide, which could move that first error by 0.1 eV (6%) either way. Those are all in Si, SiGe, SiC or SiO₂, and no other material's, passivant's or step's energy was checked. In 162 cases drawn at random, a wider search from another seed found a top over 0.1 eV lower in r²SCAN for 11, by up to 1.05 eV (65% of its barrier). In 124 cases, VASP's r²SCAN barrier on the same structures differed by 0.01 eV on average (0.9%). A site alone was relaxed once from the clean stack's structure, with no search for lower forms. ", "notes": ["In r²SCAN another route's start, with the reactants placed otherwise, lies 0.64 eV under this one's, so the barrier from there is that much higher."], "conventions": "The reaction energy is the end's less the start's. Each is this route's own local minimum, with the reactants or the products side by side, and their lowest form can lie well under it. Atoms keep their numbers in the clean stack, but for added ones and the site's own H, which follow those, and z runs across the layers. Each near atom is given in one periodic image, so a bond may cross the cell's edge. An IAO charge is an atom's charge in our DFT code's intrinsic atomic orbitals.", "bonds_in_HSE06": {"broken": ["Al168–O186", "Al192–Al241", "H256–H257"], "formed": ["Al132–O186", "O138–Al244", "Al174–H256", "Al192–H257", "Al241–H256"]}, "barrier_eV": {"HSE06": 0.21, "HISS": 0.28}, "reverse_barrier_eV": {"HSE06": 1.96, "HISS": 2.16}, "reaction_energy_eV": {"HSE06": -1.75, "HISS": -1.87}, "agreement_of_the_functionals": {"spread_of_the_barrier": "0.15 eV, or 71% of HSE06's barrier", "all_give_the_reaction_energy_one_sign": true}, "paths": {"HSE06": {"distance_along_it_angstrom": [0.0, 0.66, 1.29, 1.79, 2.26, 2.75, 3.18], "uncorrected_energy_eV": [0.0, 0.06, 0.21, -0.45, -1.33, -1.7, -1.75], "lengths_angstrom": {"Al132–O186": [2.61, 2.28, 2.15, 2.13, 2.1, 2.05, 2.02], "O138–Al244": [2.63, 2.43, 2.34, 2.34, 2.34, 2.3, 2.27], "Al168–O186": [2.12, 2.27, 2.39, 2.42, 2.46, 2.52, 2.54], "Al174–H256": [2.06, 1.97, 1.79, 1.68, 1.69, 1.7, 1.72], "Al192–Al241": [2.5, 2.52, 2.6, 2.72, 2.82, 2.86, 2.86], "Al192–H257": [2.7, 2.5, 2.1, 1.75, 1.6, 1.59, 1.59], "Al224–H256": [2.89, 2.8, 2.69, 2.7, 2.74, 2.69, 2.62], "Al241–H256": [2.2, 2.1, 2.01, 1.94, 1.79, 1.7, 1.68], "H256–H257": [0.76, 0.77, 0.92, 1.4, 1.82, 2.08, 2.14]}}}, "rates": {"about": "Estimates as (kT/h) exp(−barrier/kT), with any zero-point term above, and with no entropy or tunnelling. They are for atoms that already lie as at that end, so the supply of a reactant isn't in them. A barrier under 0.15 eV has none, nor has a path with no top between its ends, or an end that is held or that lies over a dip. The isotope ratio is from the harmonic partition functions of the modes above. An error of 0.1 eV is a factor of 18 at 125 °C, and of 6 at 400 °C.", "forward at 125 °C": {"log10_per_second": {"HSE06": 11.0, "HISS": 10.1}, "spread_in_decades": 0.9, "rate_over_that_with_D_for_every_moving_H": 2.2}, "forward at 400 °C": {"log10_per_second": {"HSE06": 12.0, "HISS": 11.5}, "spread_in_decades": 0.5, "rate_over_that_with_D_for_every_moving_H": 1.9}, "reverse at 125 °C": {"log10_per_second": {"HSE06": -11.1, "HISS": -13.7}, "spread_in_decades": 4.1, "rate_over_that_with_D_for_every_moving_H": 1.8}, "reverse at 400 °C": {"log10_per_second": {"HSE06": -1.1, "HISS": -2.6}, "spread_in_decades": 2.4, "rate_over_that_with_D_for_every_moving_H": 1.6}}, "electrons_in_HSE06": {"gap of Si, eV": 1.13, "start": {"iao_charges": {"H256": 0.07, "H257": 0.03, "Al192": 0.9, "Al241": 0.94, "Al224": 1.3}, "localised orbitals over the valence edge of Si": [{"eV": -0.59, "spin": "both", "filling": 1.0, "largest_shares": {"Al192": 0.31, "Al241": 0.23, "H257": 0.08, "O193": 0.05}}]}, "top": {"iao_charges": {"H256": -0.13, "H257": 0.05, "Al192": 0.96, "Al241": 1.06, "Al224": 1.3}, "localised orbitals over the valence edge of Si": [{"eV": -0.52, "spin": "both", "filling": 1.0, "largest_shares": {"Al192": 0.21, "H256": 0.17, "H257": 0.16, "Al241": 0.12}}]}, "end": {"iao_charges": {"H256": -0.29, "H257": -0.23, "Al192": 1.26, "Al241": 1.19, "Al224": 1.32}, "localised orbitals over the valence edge of Si": [{"eV": -2.38, "spin": "both", "filling": 1.0, "largest_shares": {"H256": 0.24, "O178": 0.13, "O166": 0.05, "H257": 0.05}}]}}, "ends_in_HSE06": {"start": [{"atom": "H256", "bonds_angstrom": {"H257": 0.762}}, {"atom": "H257", "bonds_angstrom": {"H256": 0.762}}, {"atom": "Al192", "bonds_angstrom": {"O141": 1.738, "O134": 1.85, "O228": 1.854, "Al241": 2.497}, "bond_angles_degrees": [88.8, 92.4, 97.7, 107.5, 110.3, 145.9]}, {"atom": "Al241", "bonds_angstrom": {"O232": 1.784, "O193": 1.786, "O128": 1.796, "Al192": 2.497}, "bond_angles_degrees": [87.0, 89.2, 93.9, 111.6, 115.2, 147.2]}, {"atom": "Al224", "bonds_angstrom": {"O183": 1.806, "O242": 1.832, "O149": 1.857, "O166": 1.867, "O173": 1.928}}], "end": [{"atom": "H256", "bonds_angstrom": {"Al241": 1.676, "Al174": 1.718}, "bond_angles_degrees": [157.4]}, {"atom": "H257", "bonds_angstrom": {"Al192": 1.592, "Al241": 1.741}, "bond_angles_degrees": [118.0]}, {"atom": "Al192", "bonds_angstrom": {"H257": 1.592, "O141": 1.698, "O134": 1.758, "O228": 1.768}, "bond_angles_degrees": [93.9, 106.5, 107.7, 112.5, 113.1, 122.1]}, {"atom": "Al241", "bonds_angstrom": {"H256": 1.676, "H257": 1.741, "O128": 1.754, "O232": 1.766, "O193": 1.844}}, {"atom": "Al224", "bonds_angstrom": {"O183": 1.796, "O149": 1.799, "O242": 1.854, "O166": 1.865, "O173": 1.903}}]}, "near_atoms_in_HSE06_angstrom": {"start": {"H257": [-0.31, -0.54, -0.33], "H256": [-0.5, -1.27, -0.45], "Al241": [0.59, -0.74, 1.39], "Al192": [0.29, 1.71, 1.04], "O149": [-0.37, 0.7, -2.03], "Al174": [-1.87, -0.32, -1.67], "O228": [-1.53, 1.69, 0.71], "O128": [-1.1, -0.77, 2.0], "Al224": [1.42, 0.22, -2.01], "O232": [1.18, -2.29, 0.72], "O166": [0.93, -1.58, -2.13], "O173": [2.71, -0.56, -0.81], "O178": [-2.6, -1.29, -0.38], "Al157": [2.11, -2.23, -0.84], "Al162": [-2.22, 0.79, 2.17], "O193": [1.3, -0.41, 2.99], "O141": [0.94, 3.15, 0.33], "O186": [-3.02, 1.02, -1.54], "Al250": [-2.37, -1.87, 1.38], "O242": [2.39, 1.74, -1.69], "O134": [-0.08, 2.0, 2.83], "O230": [-1.66, -1.23, -3.19], "Al219": [-0.74, 2.13, -3.06], "O138": [-1.33, -3.32, 0.82], "Al220": [3.78, 0.84, -0.78], "O204": [3.42, 2.02, 0.59], "Al172": [0.16, 0.52, 4.02], "Al143": [0.15, 4.12, -0.87], "Al132": [-4.31, -0.67, -0.03], "O183": [2.18, 0.08, -3.64], "O233": [0.71, 2.41, -3.88], "Al161": [3.38, 1.43, -3.76], "Al168": [-4.87, 2.05, -1.56], "Al244": [-2.61, -4.84, 2.54]}, "top, those over 0.1 Å from the start": {"H257": [0.0, 0.0, 0.0], "H256": [-0.43, -0.74, -0.33], "Al241": [0.52, -0.81, 1.43], "Al174": [-1.69, -0.44, -1.57], "O178": [-2.54, -1.51, -0.4], "O186": [-2.97, 0.8, -1.33], "O138": [-1.36, -3.46, 0.98], "Al132": [-4.17, -0.58, -0.18]}, "end, those over 0.1 Å from the start": {"H257": [1.02, 0.68, 0.74], "H256": [-0.29, -0.68, -0.25], "Al241": [0.39, -0.85, 1.27], "Al192": [0.24, 2.0, 1.17], "O149": [-0.27, 0.74, -2.06], "Al174": [-1.53, -0.47, -1.42], "O228": [-1.47, 1.77, 0.76], "O173": [2.65, -0.52, -0.72], "O178": [-2.51, -1.55, -0.37], "O193": [1.23, -0.35, 2.83], "O141": [0.94, 3.28, 0.31], "O186": [-2.89, 0.75, -1.25], "Al250": [-2.48, -1.88, 1.4], "O134": [-0.06, 2.09, 2.9], "O230": [-1.57, -1.23, -3.09], "Al219": [-0.64, 2.12, -3.09], "O138": [-1.36, -3.46, 1.06], "Al132": [-4.1, -0.51, -0.24], "O233": [0.81, 2.41, -3.92], "Al168": [-4.97, 2.16, -1.54], "Al244": [-2.55, -4.76, 2.49]}}, "run_times": ["r²SCAN relaxation in our DFT code (255 atoms): 63 s on 16 vCPUs (AMD EPYC).", "r²SCAN single point with a search for lower states in our DFT code, 5 runs (254 to 256 atoms): 118 to 385 s each on 16 vCPUs (AMD EPYC, Intel Xeon).", "sketches of the reaction's routes from a model of springs: 6 s on 2 vCPUs (AMD EPYC).", "searches for saddles and their ends with a learned potential, and not DFT (256 atoms): 71 s on one shared H100.", "r²SCAN single point in our DFT code, 2 runs (256 atoms): 59 to 103 s each on 16 vCPUs (Intel Xeon 6975P-C, Intel Xeon Platinum 8259CL).", "r²SCAN relaxation of a reaction's end in our DFT code, 5 runs (254 to 256 atoms): 68 to 309 s each on 16 vCPUs (AMD EPYC, AMD EPYC 9755, Intel Xeon, Intel Xeon 6975P-C).", "r²SCAN elastic band in our DFT code (256 atoms): 561 s on 16 vCPUs (AMD EPYC).", "HSE06 relaxation in our DFT code (255 atoms): 289 s on 16 vCPUs (AMD EPYC).", "HSE06 single point with a search for lower states in our DFT code (255 atoms): 433 s on 32 vCPUs (AMD EPYC).", "HSE06 relaxation of a reaction's end in our DFT code, 2 runs (256 atoms): 238 to 362 s each on 16 vCPUs (Intel Xeon).", "HSE06 elastic band in our DFT code (256 atoms): 1,502 s on 32 vCPUs (AMD EPYC).", "HSE06 single point with a search for lower states in our DFT code, 4 runs (254 to 256 atoms): 32 to 33 s each on one H100.", "HSE06 relaxation of a reaction's end in our DFT code (254 atoms): 16 s on one H100.", "HISS single point with a search for lower states in our DFT code, 4 runs (254 to 256 atoms): 48 to 49 s each on one H100.", "HISS single point with a search for lower states in our DFT code (255 atoms): 512 s on 32 vCPUs (AMD EPYC).", "RPBE single point with a search for lower states in our DFT code, 5 runs (254 to 256 atoms): 79 to 220 s each on 16 vCPUs (AMD EPYC, Intel Xeon).", "r²SCAN+rVV10 single point with a search for lower states in our DFT code, 5 runs (254 to 256 atoms): 109 to 202 s each on 16 vCPUs (AMD EPYC, Intel Xeon).", "r²SCAN displacements of hydrogen in our DFT code, 3 runs (256 atoms): 383 to 564 s each on 16 vCPUs (Intel Xeon)."]}